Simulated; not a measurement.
{"formula": "Ca2PdRuO6", "space_group": "C2/m", "property": "orbital make-up of the electronic states", "method": {"name": "r²SCAN, with Löwdin's projections of the states", "program": "our DFT code", "known_error": "In our tests on 61 crystals, our DFT code and VASP agreed within 0.05 eV on a centre and 1 point on a share nine times in ten, but another choice of orbitals often changes a share by 10 to 60% of itself, and typically moves a centre by 0.1 eV, or by 0.3 for an early metal's d and 0.7 for a metal's p."}, "notes": ["Our DFT code projects the states on free atoms' orbitals, made orthogonal by Löwdin's method, and our own script averages over energy, so counts and shares are approximate.", "A shell's centre is the mean energy of the middle 80% of its filled states, over all its element's atoms, and its marks are the means around their 10% and 90% points. Its count includes its share of the bonds, so a formally empty shell has one too.", "What a shell has below the lowest energy that is counted, as in the 2s bands of N, O and F, is left out, so its count can be short.", "Energies are from the Fermi level, and states are counted down to −12 eV. A shell may have gaps between its marks, so its centre is a mean and needn't be a level. Weight in a distant band can pull a mark far out, and the centre too.", "Densities of states are of both spins, and are converged to about 5%, except beside narrow peaks and in dips. Those at the Fermi level are averaged over about 0.1 eV, so beside a steep edge they take in its tail.", "The rest of the states lies in shells that aren't named, such as most elements' outer s, or in no orbital, as between the atoms. Most metals' empty p shells aren't projected on, so their neighbours' counts and shares take in part of that weight.", "The empty d shell of Ca is projected on for the shares, and not for the counts.", "The d shell of Ca is wide enough to take in part of the neighbours' states, so its weight at the Fermi level can be too high.", "The remaining notes are on the crystal's structure and ground state.", "Without a U, r²SCAN can turn an insulating oxide or halide with moments into a metal.", "r²SCAN can give a metal moments that are too large, or that the real one lacks, and can choose the wrong order."], "caution": "The crystal's structure or ground state is in some doubt; see the notes after the results.", "values": {"filled_shells": {"Pd 4d": {"electrons_per_atom": 8.1, "centre_eV": -4.24, "lower_mark_eV": -7.0, "upper_mark_eV": -1.5}, "Ru 4d": {"electrons_per_atom": 5.7, "centre_eV": -4.67, "lower_mark_eV": -7.3, "upper_mark_eV": -0.9}, "O 2p": {"electrons_per_atom": 5.0, "centre_eV": -3.99, "lower_mark_eV": -6.8, "upper_mark_eV": -1.7}}, "states_at_the_fermi_level_per_eV_per_atom": 0.11, "mean_states_per_eV_per_atom_in_ranges_from_the_fermi_level": {"−1.5 to 0 eV": 0.29, "−0.3 to 0 eV": 0.1, "0 to 0.3 eV": 0.23, "0 to 1.5 eV": 0.4}, "shares_at_the_fermi_level_percent": {"O 2p": 37, "Ru 4d": 32, "Pd 4d": 24, "Ca 3d": 1, "the rest": 6}, "states_at_the_fermi_level_per_eV_per_atom_of_its_element": {"Ca 3d": 0.007, "Pd 4d": 0.27, "Ru 4d": 0.36, "O 2p": 0.069}}, "structure": {"cell": {"a": 9.406, "b": 5.451, "c": 5.539, "beta": 124.98}, "sites": [["Ca", "4i", 0.2487, 0, 0.7309], ["Pd", "2a", 0, 0, 0], ["Ru", "2d", 0, 0.5, 0.5], ["O", "4i", 0.2573, 0, 0.149], ["O", "8j", 0.0632, 0.2527, 0.3227]], "relaxed_in": "r²SCAN", "starting_structure": "a calculated one from the Alexandria database"}, "ground_state": {"method": "r²SCAN", "program": "our DFT code", "energy_above_hull_meV_per_atom": 65, "magnetic_order": "ferrimagnetic"}, "notes_on_the_results": {"notes": ["Within 1.5 eV of the Fermi level the density of states, per eV and atom and averaged over about 0.1 eV, is highest (0.96) at +0.80 eV. It stays above half of that from +0.63 to +1.08 eV. Within 1.5 eV of the Fermi level it is lowest (0.000) at the upper end of that range.", "The remaining notes are on the crystal's structure and ground state.", "The ground state leaves out spin–orbit coupling, which is strong on Ru, and can change or remove the moments, and with them the order and any gap."]}, "run_times": {"this_property": ["Our DFT code, r²SCAN single point with density of states, 2 runs (10 atoms, 9×9×9 k-mesh, 17×17×17 k-mesh for the density of states, spin-polarised): 96 s to 1.8 min each on 16 vCPUs (AMD EPYC).", "Of these, the runs added for the analysis of the shells (methods run: r²SCAN) used 29 vCPU-minutes.", "Of these, the runs added for the analysis of the Fermi level (methods run: r²SCAN) used 26 vCPU-minutes.", "A calculation may also rest on runs that weren't added for it."]}}